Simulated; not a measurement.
{"formula": "GaV4S8", "space_group": "F-43m", "property": "relaxed structure and ground state", "method": {"name": "MS2", "program": "VASP 6.6.1", "in_general": "The crystal is relaxed with density functional theory in VASP, a plane-wave PAW code, using MS2, a meta-GGA functional, with spin. DFT starts from a learned potential's guess (PET-MAD or PET-OMat) where that lies near the starting structure, and from the starting structure too where the guess goes far. A few collinear magnetic orders are tried wherever a moment survives, and the relaxation keeps the starting symmetry unless such an order lowers it. All this is at 0 K, for perfectly ordered crystals, without zero-point energy, spin–orbit coupling, a Hubbard U or long-range dispersion forces. VASP gives the energies, forces and stresses, and our own optimiser moves the atoms and the cell, with the stress corrected for the finite cutoff. In our tests, runs on one structure settled in states up to 0.17 eV per atom apart, and volumes were up to 8% too small.", "caveats": ["The ground state's runs didn't search the filling of the open d or f shell, so a state of lower energy, perhaps with a gap, may have been missed.", "In our tests on magnetic metals, MS2's runs in VASP on one structure settled in states up to 0.17 eV per atom apart."]}, "values": {"volume_Å3_per_atom": 18.29, "density_g_per_cm3": 3.7, "formation_energy_eV_per_atom": -1.064, "band_gap_eV": 0.0, "magnetic_order": "ferromagnetic", "net_spin_moment_μB_per_formula_unit": 6.99, "largest_atomic_spin_moment_μB": 1.5}, "structure": {"cell": {"a": 9.833}, "sites": [["Ga", "4a", 0, 0, 0], ["V", "16e", 0.3887, 0.3887, 0.3887], ["S", "16e", 0.1347, 0.1347, 0.1347], ["S", "16e", 0.625, 0.625, 0.625]], "relaxed_in": "MS2", "starting_structure": "a measured one from the Crystallography Open Database", "before_relaxation": {"space_group": "F-43m", "cell": {"a": 9.661}, "sites": [["Ga", "4a", 0, 0, 0], ["V", "16e", 0.394, 0.394, 0.394], ["S", "16e", 0.1358, 0.1358, 0.1358], ["S", "16e", 0.6293, 0.6293, 0.6293]]}}, "measured": ["Measured at an unlisted temperature: a = 9.661 Å (Pocha et al., Chemistry of Materials 12, 2882, 2000; COD 4002263). The relaxed volume is 5.4% larger. In the measured cell, the relaxed fractional coordinates put every atom within 0.09 Å of its measured place."], "notes_on_the_results": {"notes": ["Relaxed GaV₄S₈: space group F-43m, 13 atoms in the primitive cell, 18.29 Å³ per atom, 3.70 g/cm³", "Neighbours: Ga has 4 S at 2.29 Å [GaS₄ tetrahedron]. V has 6 S (3 at 2.33 and 3 at 2.52 Å) and 3 V at 3.09 Å [VS₆ octahedron, angles 79 to 96°]. S1 has 1 Ga at 2.29 Å and 3 V at 2.52 Å. S2 has 3 V at 2.33 Å.", "Formation energy: −1.064 eV per atom, from α-Ga (space group Cmce), bcc V (space group Im-3m) and orthorhombic S₈ (space group Fddd).", "Magnetism: ferromagnetic, with a net moment of 6.99 μB per formula unit (μ₀M = 0.343 T). The moments within atomic spheres, whose radii are about 0.4 of each atom's shortest bond and so grow with it, are V 1.50, S1 −0.03, S2 −0.07 μB.", "This is the lowest state found from seven collinear starts. On the structure to which parallel spins first relaxed, rougher runs with fewer k-points give the states these energies in meV per V, by the share of V–V pairs that are opposed: parallel (1.1 μB on V), 0; none at 2.96 Å, half at 3.91 Å and half at 5.97 Å (1.1 μB on V), +16.4; none at 2.96 Å, 2/3 at 3.91 Å and 2/3 at 5.97 Å (1.1 μB on V), +18.8; 2/3 at 2.96 Å, none at 3.91 Å and 2/3 at 5.97 Å (1.2 μB on V), +34. With each relaxed and with the full k-points, the best other state lies 14.0 meV per V higher. The list leaves out further states, from +35 up.", "Parallel spins gain 23 meV per V by a distortion that changes the crystal's symmetry, to which an opposed order led, and the comparison allows for that.", "That distortion strains the crystal by up to 1.7% and shifts atoms by up to 0.07 Å, which is averaged out in the structure above. Before that averaging, V has 6 S at 2.29 to 2.54 Å.", "Band gap (MS2): none, so it is a metal. Its Fermi level lies about 0.2 eV above a gap of about 0.5 eV, with 1 electron between them for every 13 atoms. The density of states at the Fermi level, averaged over about 0.1 eV, is 0.50 per eV per atom. Its spin polarisation is 98%, in favour of the majority spin. It isn't a half-metal: the majority spin has a gap of 0.50 eV, but the Fermi level lies 0.11 eV above it."]}, "run_times": {"this_calculation": ["VASP, MS2 single point, 4 runs (13 atoms, light settings): from 3.3 min (5×5×5 k-mesh) to 50 min (5×5×5 k-mesh, spin-polarised) on 4 vCPUs, summing to 67 min.", "VASP, MS2 single point, 15 runs (spin-polarised): from 5.5 min (13 atoms, 5×5×5 k-mesh, light settings) to 81 min (26 atoms, 108 k-points) on 16 vCPUs, summing to 5.1 h.", "The learned potential PET-OMat, finite-difference Hessian to precondition DFT's relaxation, 7 runs: from 9 s (13 atoms) to 14 s (26 atoms) on 4 vCPUs, summing to 81 s.", "VASP, MS2 relaxation, 3 runs (13 atoms, 5×5×5 k-mesh, spin-polarised): from 29 min (4 steps) to 30 min (9 steps) on 16 vCPUs, summing to 88 min.", "VASP, MS2 relaxation, 4 runs (26 atoms, spin-polarised): from 40 min to 70 min (both of those: 75 k-points, 5 steps) on 32 vCPUs (AMD EPYC), summing to 3.6 h.", "VASP, MS2 single point with band energies (13 atoms, 192 k-points, bands at 69 k-points, spin-polarised): 15 min on 16 vCPUs (AMD EPYC).", "Together these used 229 vCPU-hours."]}}